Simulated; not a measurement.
{"formula": "Cr2Pd9Ag", "space_group": "P4/mmm", "property": "orbital make-up of the electronic states", "method": {"name": "r²SCAN, with Löwdin's projections of the states", "program": "our DFT code", "known_error": "In our tests on 61 crystals, our DFT code and VASP agreed within 0.05 eV on a centre and 1 point on a share nine times in ten, but another choice of orbitals often changes a share by 10 to 60% of itself, and typically moves a centre by 0.1 eV, or by 0.3 for an early metal's d and 0.7 for a metal's p."}, "notes": ["Our DFT code projects the states on free atoms' orbitals, made orthogonal by Löwdin's method, and our own script averages over energy, so counts and shares are approximate.", "A shell's centre is the mean energy of the middle 80% of its filled states, over all its element's atoms, and its marks are the means around their 10% and 90% points. Its count includes its share of the bonds, so a formally empty shell has one too.", "Energies are from the Fermi level, and states are counted down to −12 eV, or −17 for Cr 3d. A shell may have gaps between its marks, so its centre is a mean and needn't be a level. Weight in a distant band can pull a mark far out, and the centre too.", "Densities of states are of both spins, and are converged to about 5%, except beside narrow peaks and in dips. Those at the Fermi level are averaged over about 0.1 eV, so beside a steep edge they take in its tail.", "The rest of the states lies in shells that aren't named, such as most elements' outer s, or in no orbital, as between the atoms. Most metals' empty p shells aren't projected on, so their neighbours' counts and shares take in part of that weight.", "The remaining notes are on the crystal's structure and ground state.", "r²SCAN puts the magnetic metals Cr, Fe and Co too low in energy beside many of their compounds, so one that has been made can seem unstable, most of all where that element is among its competing phases.", "r²SCAN can give a metal moments that are too large, or that the real one lacks, and can choose the wrong order."], "structure": {"cell": {"a": 3.915, "c": 11.725}, "sites": [["Cr", "2g", 0, 0, 0.3342], ["Pd", "1c", 0.5, 0.5, 0], ["Pd", "2e", 0, 0.5, 0.5], ["Pd", "2h", 0.5, 0.5, 0.3367], ["Pd", "4i", 0, 0.5, 0.1732], ["Ag", "1a", 0, 0, 0]], "relaxed_in": "r²SCAN", "starting_structure": "a calculated one from the Alexandria database"}, "values": {"filled_shells": {"Cr 3d": {"electrons_per_atom": 4.8, "centre_eV": -1.82, "lower_mark_eV": -4.3, "upper_mark_eV": -0.3}, "Pd 4d": {"electrons_per_atom": 9.3, "centre_eV": -2.63, "lower_mark_eV": -4.6, "upper_mark_eV": -0.7}, "Ag 4d": {"electrons_per_atom": 9.8, "centre_eV": -4.27, "lower_mark_eV": -5.3, "upper_mark_eV": -1.9}}, "states_at_the_fermi_level_per_eV_per_atom": 1.35, "mean_states_per_eV_per_atom_in_ranges_from_the_fermi_level": {"−1.5 to 0 eV": 1.55, "−0.3 to 0 eV": 1.53, "0 to 0.3 eV": 0.86, "0 to 1.5 eV": 0.44}, "shares_at_the_fermi_level_percent": {"Pd 4d": 71, "Cr 3d": 22, "Ag 4d": 1, "the rest": 7}, "states_at_the_fermi_level_per_eV_per_atom_of_its_element": {"Cr 3d": 1.77, "Pd 4d": 1.27, "Ag 4d": 0.13}}, "ground_state": {"method": "r²SCAN", "program": "our DFT code", "energy_above_hull_meV_per_atom": 5, "magnetic_order": "antiferromagnetic"}, "notes_on_the_results": {"notes": ["Within 1.5 eV of the Fermi level the density of states, per eV and atom and averaged over about 0.1 eV, is highest (2.05) at the lower end of that range. Within 1.5 eV of the Fermi level it is lowest (0.24) at the upper end of that range."]}, "run_times": {"this_property": ["Our DFT code, r²SCAN single point with density of states (24 atoms, 147 k-points, 864-point k-mesh for the density of states, spin-polarised): 2.3 min on 16 vCPUs (AMD EPYC)."]}}